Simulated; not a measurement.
{"formula": "Ga2Te2Se", "space_group": "Cc", "property": "refractive index and optical absorption", "method": {"name": "r²SCAN+rVV10 by independent particles, moved to HSE06's gap, without excitons, local fields, phonons or spin–orbit coupling", "program": "dft", "known_error": "In our tests on 54 crystals with direct gaps over 1.2 eV, it missed the refractive index measured below the gap by 3% on average, while Abbe numbers were about a quarter too high, and absorption near the edge was often only half the measured."}, "notes": ["If p, d or f levels of Te form a band edge, spin–orbit coupling mixes them, which can brighten a weak or forbidden transition, though not one that parity forbids, and can shrink the spread between polarisations.", "The onsets share the error of HSE06's gap. In our tests on 150 semiconductors to which it gave 1 to 4 eV, HSE06 missed the measured gap by 0.3 eV on average, and was up to about 1 eV too narrow in ionic ones.", "The remaining notes are on the crystal's structure and ground state.", "The gap in r²SCAN+rVV10 is typically 20 to 30% too narrow, by our tests.", "With spin–orbit coupling a gap in r²SCAN+rVV10 is usually too narrow, so it needn't be nearer the real one than the gap without."], "caution": "Some of these results are doubtful; see the notes after them.", "values": {"refractive_index_at_long_wavelengths": 2.85, "electronic_permittivity": 8.1, "refractive_index_at_589_nm": 3.25, "refractive_index_at_589_nm_by_polarisation": {"perpendicular to the bc plane": 3.18, "along b": 3.24, "along c": 3.32}, "birefringence_at_long_wavelengths": 0.051, "birefringence_at_589_nm": 0.143, "abbe_number": null, "onset_of_direct_absorption_at_1_per_μm_eV": 2.21, "onset_above_band_gap_eV": 0.27, "onset_of_direct_absorption_at_10_per_μm_eV": 2.67, "direct_absorption_at_589_nm_per_μm": 0.26, "efficiency_of_an_ideal_solar_cell_0.5_μm_thick_by_direct_absorption_percent": 16.5}, "structure": {"cell": {"a": 12.297, "b": 7.06, "c": 7.907, "beta": 120.76}, "sites": [["Ga", "4a", 0, 0.057, 0], ["Ga", "4a", 0.1551, 0.3948, 0.4973], ["Te", "4a", 0.0133, 0.4159, 0.1093], ["Te", "4a", 0.3562, 0.3877, 0.1137], ["Se", "4a", 0.1992, 0.0888, 0.6331]], "relaxed_in": "r²SCAN+rVV10", "starting_structure": "a calculated one from the Open Quantum Materials Database"}, "ground_state": {"method": "r²SCAN+rVV10", "program": "dft", "energy_above_hull_meV_per_atom": 15, "magnetic_order": "none"}, "notes_on_the_results": {"notes": ["Every transition is moved up by 0.46 eV, which makes the least direct gap 1.94 eV, as in HSE06. That is also its band gap.", "The transition across r²SCAN+rVV10's least direct gap, at Γ, is weak: its Kane energy 2|p|²/m is 0.02 eV, as a mean over polarisations. The first transition at that point whose mean Kane energy is 1 eV or more lies 0.22 eV higher.", "Some polarisation reaches 1 per μm at 2.14 eV, and at 2.49 eV all of them do, a spread of 0.35 eV. The first polarisation lies at 19° from c and the last at 43° from a, 82° apart.", "Up to 9 eV, the mean ε₂, smoothed, has a peak of 12 at 4.1 eV.", "Light of 589 nm lies above the direct gap, so the index there is the real part of a complex one, which we haven't tested and which can change fast with the wavelength. The mean index rises by 0.4581 from 656 to 486 nm, for an Abbe number of 4.9, which doesn't count, since the crystal absorbs at or near those wavelengths.", "Sunlight (AM1.5G) offers 16.1 mA/cm² above the band gap of 1.94 eV, of which a film 500 nm thick on a mirror, with no reflection at its front, absorbs 11.0. With only the radiative loss of a perfect absorber with that gap, a film's efficiency would be 16.5%.", "Spin–orbit coupling, which is left out, narrows the least direct gap by 0.24 eV, and may move the onsets by as much. The absorption at 589 nm could then be much stronger."]}, "run_times": {"this_property": ["HSE06 single point with band energies (10 atoms, 60 k-points, bands at 6 k-points): 1.7 min on 16 vCPUs (AMD EPYC).", "r²SCAN+rVV10 single point with independent-particle optics, 2 runs (10 atoms, 60 k-points): 48 s (1 k-point for the optics, 17 empty bands) and 17 min (53 empty bands) on 4 vCPUs (AMD EPYC).", "Together these used 99 vCPU-minutes."]}}